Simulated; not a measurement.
{"series": "XPS lines: Si in place of the oxide's cation, in a stack of orthorhombic Hf₀.₅Zr₀.₅O₂ between TiN(111) electrodes with 5.6 more O per nm², by its depth", "what_changes": "its depth. The atom with the hole differs too, as each member says", "about": "These values are gathered from the members' own records, and the series may have further members that aren't given here. A pair of members is compared in the methods that have both. The methods disagree on it if two put it in opposite orders, each by more than any stated margin, and it's otherwise too close to tell if one is within that margin. Signs are counted likewise. A percentage is null where the mean size is within the margin. Agreement between methods doesn't show that they're right.", "quantities": [{"quantity": "the added atom's Si 2p binding energy from the Fermi level, in eV", "methods_and_checks": ["XPS binding energies by ΔSCF in VASP 6.6.1, with plane waves to 420 eV and PAW potentials, in the meta-GGA r²SCAN, the meta-GGA LAK and the GGA PBEsol, each self-consistent. A binding energy is the total energy with one core electron taken from one atom, less the ground state's, with the atoms held. The valence electrons relax about the hole. The hole is spherical and has no spin, and the other core electrons are frozen, so there are no multiplets, spin–orbit splittings, satellites or widths. The structures were relaxed beforehand in our DFT code's r²SCAN. The runs have the one k-point (¼, ¼, 0), 0.2 eV of Gaussian smearing and no spin. The electron goes to the Fermi level, so the cell stays neutral. The hole's periodic images are removed by this study's own model of a Gaussian charge between grounded plates, with the oxide's calculated optical permittivity. The metal's electrons screen the hole, partly on its own atom, whose gain is counted in the bands within about 1 eV of the Fermi level. Holes are made only in the metal and within about 5.5 Å of it, since in so small a cell a further one and its images can pull the oxide's conduction band down to the Fermi level. The defect has the lowest form that a search found near its site, from starts that were built by rule or proposed by learned potentials. It's named as it was built, and its bonds show what it became. Only a few of the added and near atoms have a hole. Most near ones were picked for a bond to an added atom or for the largest change of their potential in our DFT code, so they aren't typical. The Fermi level sets its charge. Its own images are removed by that model too, with the static permittivity and a charge that is fitted to the far atoms' levels. Each binding energy is calculated as a difference from the same line in a gas, and put on an absolute scale by the measured Si 2p at 107.3 eV in SiH₄ (as given in Ozaki, arXiv:1607.05544, 2016). A shift uses no measured value. Against measurements, this study's HSE06 values (r²SCAN's at metals) were off on average by 0.32 eV (28.4%) in 55 shifts of atoms at interfaces or defects (with the right sign in 50 of the 51 of 0.3 eV or more), 0.33 eV (12.1%) in 16 shifts between layers (with the right sign in 16 of the 16 of 0.3 eV or more) and 0.42 eV (42% of a typical shift of 1 eV) in 38 lines counted from another element's or from a metal's Fermi level. Our marks are 25% with nine right signs in ten for each of the first two groups, and 0.5 eV for the third. By those, the first misses. Without GeO₂'s values, whose miss led us to change Ge's PAW file, the first group was 0.29 eV (26.6%) off, and the first misses. 49 more measured values have no calculated one. A measured peak's assignment to a bonding is itself often inferred, and some were measured on another shell, as Ga's and Ge's 3d. Of the shifts in the first two groups, Si's 36 were 0.20 eV (10.8%) off. As a test of the frozen core, HSE06's shifts between gas molecules were set against all-electron ΔSCF in PySCF: Si 2p was, on average over 5 shifts, 0.26 eV (12%) too large. Each value is one atom's, in one small model, and atoms of one bonding differ by a few tenths of an eV in a glass. The core is frozen but for the hole."], "members": [{"member": "Si in place of Hf (built at Hf163), 2.0 Å into the orthorhombic Hf₀.₅Zr₀.₅O₂ from the electrode's outer plane at interface 1: Si375, added, with bonds to two O and two Ti", "note": "With the defect, Si375 lies 1.5 Å from the site of Hf163, on which it was put; 5 bonds beyond the defect's own atoms have formed or broken, so the changes include a rearrangement of the stack.", "r²SCAN": 100.13, "LAK": 100.18, "PBEsol": 100.25}, {"member": "Si in place of Zr (built at Zr342), 3.2 Å into the orthorhombic Hf₀.₅Zr₀.₅O₂ from the electrode's outer plane at interface 2: Si375, added, with bonds to four O", "r²SCAN": 103.39, "LAK": 103.59, "PBEsol": 103.05}], "agreement": {"margin": 0.1, "all methods": {"on_each_member's_sign": {"agree": 2, "disagree": 0}, "on_each_pair's_order": {"agree": 1, "disagree": 0}}, "LAK against r²SCAN": {"on_each_member's_sign": {"agree": 2, "disagree": 0}, "on_each_pair's_order": {"agree": 1, "disagree": 0}, "mean_difference": 0.125, "mean_absolute_difference_as_percent_of_the_mean_size": 0.1, "mean_absolute_difference_in_changes_between_members_as_percent_of_their_mean_size": 4.6}, "PBEsol against r²SCAN": {"on_each_member's_sign": {"agree": 2, "disagree": 0}, "on_each_pair's_order": {"agree": 1, "disagree": 0}, "mean_difference": -0.11, "mean_absolute_difference_as_percent_of_the_mean_size": 0.2, "mean_absolute_difference_in_changes_between_members_as_percent_of_their_mean_size": 14.1}}}]}